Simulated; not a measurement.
{"formula": "Ba4PdTaO8", "space_group": "Cmmm", "property": "relaxed structure and formation energy", "method": {"name": "r²SCAN", "program": "dft", "known_error": "On oxides and halides in our tests, it missed measured formation enthalpies by 0.07 eV per atom and volumes by 1% on average. Its competing phases and elements may have used any of our builds. Put on one zero, their energies agreed within 0.13 meV per atom in nine of ten, but about one magnetic run in fifty ended in another state."}, "notes": ["A learned potential took the relaxation's first steps, and DFT finished it. No distortion of lower symmetry was looked for, except any that an order of spins or orbitals brings, so the crystal may be unstable against one.", "The values with spin–orbit coupling rest on a further run, with no atom moved and the spins started along c. All the others leave it out.", "The hull is built from a list of measured and predicted phases of these elements, in the same method. Most of those were relaxed by a learned potential and then loosely by DFT, which in a few left the potential's cell as it was.", "In our tests the cohesive energies of 22 transition metals missed by 0.4 eV per atom on average, and a compound carries its elements' errors in proportion.", "A label such as Ba1 counts that element's sites, in the structure's order.", "The formation energy is relative to bcc Ba, fcc Pd (ferromagnetic in r²SCAN, unlike the real metal; the moments lower that metal by about 10 meV per Pd atom), bcc Ta and O₂ molecules.", "Our list of phases has no other structure of this formula, so none was compared.", "Its gap is called direct or indirect in the zone of the magnetic cell, which is twice as large as the crystal's primitive cell and folds its bands.", "r²SCAN can choose the wrong magnetic order, or give one to a crystal that really has none."], "caution": "Some of these results are doubtful; see the notes after them.", "values": {"formation_energy_eV_per_atom": -2.699, "energy_above_hull_meV_per_atom": 11, "cohesive_energy_eV_per_atom": 5.77, "band_gap_eV": 0.94, "gap_is_direct": false, "least_direct_gap_eV": 1.15, "density_g_per_cm3": 7.1, "volume_Å3_per_atom": 16.11, "magnetic_order": "antiferromagnetic", "kind_of_order_is_decided_in_this_method": true, "net_moment_μB_per_formula_unit": 0.0, "formation_energy_with_spin_orbit_eV_per_atom": -2.699, "band_gap_with_spin_orbit_eV": 0.93, "dimensions_of_bonding": 3, "is_polar": false, "nearest_neighbours_Å": {"Ta–O": 1.97, "Pd–O": 2.06, "Ba–O": 2.62}, "neighbours": {"Ba1 and Ba2": "9 O at 2.62 to 2.93 Å", "Pd": "6 O (2 at 2.06 and 4 at 2.16 Å) [PdO₆ octahedron]", "Ta": "6 O (4 at 1.97 and 2 at 2.02 Å) [TaO₆ octahedron]", "O1": "1 Pd at 2.06 Å and 5 Ba (1 at 2.62 and 4 at 2.93 Å)", "O2": "1 Ta at 2.02 Å and 5 Ba (1 at 2.68 and 4 at 2.93 Å)", "O3": "1 Ta at 1.97 Å, 1 Pd at 2.16 Å (Ta–O–Pd 180°) and 4 Ba (2 at 2.80 and 2 at 2.82 Å)"}, "shortest_distances_of_other_pairs_Å": {"Ba–Pd": 3.48, "Ba–Ta": 3.48, "Ba–Ba": 3.78}, "lowest_mixture_of_other_formulas": [{"formula": "Ba4Ta2O9", "space_group": "P6_3/m", "share_of_atoms": 0.536, "formation_energy_eV_per_atom": -3.232, "structure_is_from": "the Materials Project"}, {"formula": "Ba5Pd2O9", "space_group": "P321", "share_of_atoms": 0.191, "formation_energy_eV_per_atom": -2.133, "structure_is_by_analogy": true}, {"formula": "Ba2PdO3", "space_group": "Immm", "share_of_atoms": 0.179, "formation_energy_eV_per_atom": -2.196, "structure_is_from": "the Materials Project"}, {"formula": "Ba4Pd3O9", "space_group": "P1", "share_of_atoms": 0.095, "formation_energy_eV_per_atom": -1.891, "structure_is_by_analogy": true}], "energy_above_that_mixture_meV_per_atom": 11}, "structure": {"cell": {"a": 5.856, "b": 13.178, "c": 5.847}, "sites": [["Ba", "4i", 0, 0.3546, 0], ["Ba", "4j", 0, 0.1434, 0.5], ["Pd", "2a", 0, 0, 0], ["Ta", "2c", 0.5, 0, 0.5], ["O", "4i", 0, 0.1561, 0], ["O", "4j", 0, 0.3468, 0.5], ["O", "8o", 0.2615, 0, 0.2614]], "relaxed_in": "r²SCAN", "before_relaxation": {"source": "a calculated one, made by putting other elements into a structure from the Materials Project or the Crystallography Open Database and relaxing it with the learned potential PET-OMat", "space_group": "Cmmm", "cell": {"a": 5.923, "b": 13.326, "c": 5.916}, "sites": [["Ba", "4i", 0, 0.3549, 0], ["Ba", "4j", 0, 0.143, 0.5], ["Pd", "2a", 0, 0, 0], ["Ta", "2c", 0.5, 0, 0.5], ["O", "4i", 0, 0.1552, 0], ["O", "4j", 0, 0.3467, 0.5], ["O", "8o", 0.2627, 0, 0.2618]]}}, "notes_on_the_results": {"notes": ["In a separate calculation of its elastic constants at 0 K, a strain lowered the structure's energy, so it came out mechanically unstable. These values are for it undistorted.", "Through its 9 O, Ba1 shares faces with 5 Ba, 2 Pd and 2 Ta, edges with 4 Ba, and corners with 8 Ba and 1 Pd. Through its 9 O, Ba2 shares faces with 5 Ba, 2 Pd and 2 Ta, edges with 4 Ba, and corners with 8 Ba and 1 Ta. Through its 6 O, Pd shares faces with 8 Ba, and corners with 2 Ba and 4 Ta. Through its 6 O, Ta shares faces with 8 Ba, and corners with 2 Ba and 4 Pd.", "Without a U, the gap in r²SCAN of a compound with moments on an open d shell can be several times too narrow."]}, "run_times": {"relaxation_and_ground_state": ["The learned potential PET-MAD, first guess at the structure, which DFT may not use (14 atoms): 13 s on 4 vCPUs (Intel Xeon).", "r²SCAN single point, 6 runs (14 atoms): from 11 s (96 k-points, light settings) to 20 s (144 k-points, spin-polarised, light settings) on 4 vCPUs (AMD EPYC), summing to 93 s.", "r²SCAN single point, 8 runs (spin-polarised): from 10 s (28 atoms, 45 k-points, light settings) to 23 s (28 atoms, 96 k-points) on 16 vCPUs (AMD EPYC), summing to 2.1 min.", "r²SCAN relaxation (14 atoms, 96 k-points, spin-polarised, 5 steps): 14 s on 16 vCPUs (AMD EPYC).", "r²SCAN single point with band energies, 4 runs (28 atoms, spin-polarised): from 19 s (36 k-points, bands at 15 k-points) to 83 s (96 k-points, bands at 101 k-points) on 16 vCPUs (AMD EPYC), summing to 3.0 min.", "r²SCAN+SOC single point with band energies (28 atoms, 36 k-points, bands at 15 k-points): 5.1 min on 16 vCPUs (AMD EPYC).", "Together these used 2.9 vCPU-hours."]}}